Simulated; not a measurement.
{"material": "amorphous SiO₂/largely crystalline HfO₂ with an oxide layer of 50% Dy and 50% Hg", "family": "dipole layers between amorphous silica and largely crystalline hafnia", "design": {"dopant": "Hg", "codopant": "Dy", "share": 50}, "added_cations_1e14_per_cm2": {"Dy": 3.63, "Hg": 3.63}, "method": "Learned potentials made this structure. NEP89 quenched the two films, and PET-MAD relaxed them, and then, with every mass set to 25 u, melted the middle of the stack at 5000 K, held it at 3200 K for 4.5 ps, cooled it to 1400 K in 9 ps and then to 100 K, and relaxed it. r²SCAN in our DFT code at 500 eV (PAW, Γ point, dipole correction) then relaxed it for up to 12 steps, towards 0.12 eV/Å. Atoms tagged 0 stayed where the potentials put them, and those tagged 2 moved as one body. The undoped stacks' and crystalline oxides' values were calculated beforehand in our DFT code, with the same PAW files. A threshold shift is the vacuum step of a blank, which is the same stack with a layer of HfO₂, less this stack's. The learned potential is poor for open 4f shells, so it melted Y in place of Dy, and only the DFT relaxation tells the two apart. There Dy is trivalent, with its 4f electrons held in the core, so their levels are left out of the gap.", "check_against_measurements": {"summary": "This method missed its check against measured shifts twice. At first, against the stack with no layer, only three of La, Al, Y, Mg and Sc had the right sign, where four were asked. The blank was brought in after that, and Ti, Ta, Sr and three lanthanides were tried, the last with Y standing in for them in the melt. Differences between layers were then 0.32 V off (root mean square), where 0.25 was allowed and predicting no change gives 0.44. Against the blank, ten of the 11 shifts were too negative, and two of the three measured as positive weren't reproduced. The most negative shift was about twice the largest reported for it, and for the four new elements with negative measured shifts, differences were no better than predicting none. So the check supports a large change's direction, and not its size. Most measured doses are unknown, and two values are inferred from abstracts. The other elements, and the gap, thickness and energy, are unchecked.", "properties": {"threshold shift": {"bar": "missed, with differences between layers 0.32 V off, where 0.25 was allowed and predicting no change gives 0.44, and two of three measured positive shifts not reproduced", "least_change_taken_as_resolved": "0.75 V"}}}, "limits": "There is no silicon channel, gate metal or fixed charge, and the layer was put at the interface by hand. The potentials have no explicit long-range electrostatics. PET-MAD's energies favour large dipoles more than r²SCAN's do, so it probably exaggerates differences between layers. The slab's free faces can set its gap. The melt's height is fixed by an assumed volume for each oxide, which the added thickness mostly repeats.", "caution": "Some of these results are doubtful; see the notes after them.", "zero_of_the_shifts": "The blank only adds HfO₂ to HfO₂, which should shift nothing, yet its vacuum step lies 0.26 ± 0.05 V from that of the stack with no layer, for an unknown cause. So the zero of these shifts is unsure by about that much, and those from the blank were mostly more negative than the measured ones.", "failed": "Only 95 of the 128 cells gave a value, which is too few for a fair mean. Left out: 27 because the gap was under 0.2 eV; 6 because an atom of the melt reached an outer face.", "notes_on_the_results": {"known_limit": "Where our DFT code holds a lanthanide's 4f shell in the core, it uses pslibrary's PAW files with an added f projector. That projector was set by agreement with VASP, so a repeat in VASP isn't wholly independent. "}, "run_times": ["melt and quench of 2 cells with the learned potential PET-MAD, 64 runs (162 atoms): 2,277 to 5,205 s each on 4 vCPUs (AMD EPYC, Intel Xeon).", "r²SCAN relaxation in our DFT code, 122 runs (162 atoms): 187 to 1,549 s each on 16 vCPUs (AMD EPYC, Intel Xeon).", "HSE06 single point in our DFT code, 3 runs (162 atoms): 560 to 1,473 s each on 16 vCPUs (AMD EPYC, Intel Xeon)."]}